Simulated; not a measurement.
{"formula": "C12H32Cl2MgN4O6", "space_group": "P-1", "property": "electric field gradients and quadrupole couplings", "method": {"name": "r²SCAN+rVV10", "program": "dft", "known_error": "In our tests on 74 crystals, 83 quadrupole couplings of various elements lay typically 10% from the measured ones, and within 25% four times in five, though small ones can be far off."}, "notes": ["The gradients are for atoms at rest. Vzz is the tensor's principal value of largest size. A coupling is the size of eQVzz/h, for the isotope's tabulated quadrupole moment Q (Stone, IAEA, INDC(NDS)-0833, 2021). A site's number counts its element's sites in the structure's order.", "Our tests had no ²H, and no ¹⁴N in a molecule. Where water or a CH₃, NH₃ or NH₄ group turns, a measured coupling is an average, and can be far smaller.", "The remaining notes are on the crystal's structure and ground state.", "In a crystal of molecules, the gap in r²SCAN+rVV10 was typically 35 to 45% narrower than by G₀W₀ in our tests."], "caution": "Some of these results are doubtful; see the notes after them.", "values": {"sites": {"N1": {"Vzz_1e21_V_per_m2": -7.32, "asymmetry": 0.14, "isotope": "14N", "quadrupole_coupling_size_MHz": 3.62, "highest_NQR_line_MHz": 2.84}, "N2": {"Vzz_1e21_V_per_m2": -7.33, "asymmetry": 0.1, "isotope": "14N", "quadrupole_coupling_size_MHz": 3.62, "highest_NQR_line_MHz": 2.81}, "H1": {"Vzz_1e21_V_per_m2": 2.66, "asymmetry": 0.08, "isotope": "2H", "quadrupole_coupling_size_MHz": 0.184, "highest_NQR_line_MHz": 0.141}, "H2": {"Vzz_1e21_V_per_m2": 3.34, "asymmetry": 0.14, "isotope": "2H", "quadrupole_coupling_size_MHz": 0.231, "highest_NQR_line_MHz": 0.181}, "H3": {"Vzz_1e21_V_per_m2": 2.46, "asymmetry": 0.1, "isotope": "2H", "quadrupole_coupling_size_MHz": 0.17, "highest_NQR_line_MHz": 0.131}, "H4": {"Vzz_1e21_V_per_m2": 2.62, "asymmetry": 0.09, "isotope": "2H", "quadrupole_coupling_size_MHz": 0.181, "highest_NQR_line_MHz": 0.14}, "H5": {"Vzz_1e21_V_per_m2": 3.4, "asymmetry": 0.13, "isotope": "2H", "quadrupole_coupling_size_MHz": 0.235, "highest_NQR_line_MHz": 0.184}, "H6": {"Vzz_1e21_V_per_m2": 2.73, "asymmetry": 0.09, "isotope": "2H", "quadrupole_coupling_size_MHz": 0.189, "highest_NQR_line_MHz": 0.146}, "H7": {"Vzz_1e21_V_per_m2": 2.71, "asymmetry": 0.07, "isotope": "2H", "quadrupole_coupling_size_MHz": 0.187, "highest_NQR_line_MHz": 0.143}, "H8": {"Vzz_1e21_V_per_m2": 2.73, "asymmetry": 0.08, "isotope": "2H", "quadrupole_coupling_size_MHz": 0.189, "highest_NQR_line_MHz": 0.145}, "H9": {"Vzz_1e21_V_per_m2": 2.72, "asymmetry": 0.07, "isotope": "2H", "quadrupole_coupling_size_MHz": 0.188, "highest_NQR_line_MHz": 0.144}, "H10": {"Vzz_1e21_V_per_m2": 2.68, "asymmetry": 0.06, "isotope": "2H", "quadrupole_coupling_size_MHz": 0.185, "highest_NQR_line_MHz": 0.141}, "H11": {"Vzz_1e21_V_per_m2": 2.71, "asymmetry": 0.08, "isotope": "2H", "quadrupole_coupling_size_MHz": 0.187, "highest_NQR_line_MHz": 0.144}, "H12": {"Vzz_1e21_V_per_m2": 2.71, "asymmetry": 0.06, "isotope": "2H", "quadrupole_coupling_size_MHz": 0.187, "highest_NQR_line_MHz": 0.143}, "H13": {"Vzz_1e21_V_per_m2": 2.52, "asymmetry": 0.1, "isotope": "2H", "quadrupole_coupling_size_MHz": 0.174, "highest_NQR_line_MHz": 0.135}, "H14": {"Vzz_1e21_V_per_m2": 2.72, "asymmetry": 0.09, "isotope": "2H", "quadrupole_coupling_size_MHz": 0.188, "highest_NQR_line_MHz": 0.145}, "H15": {"Vzz_1e21_V_per_m2": 2.73, "asymmetry": 0.08, "isotope": "2H", "quadrupole_coupling_size_MHz": 0.189, "highest_NQR_line_MHz": 0.145}, "H16": {"Vzz_1e21_V_per_m2": 2.65, "asymmetry": 0.06, "isotope": "2H", "quadrupole_coupling_size_MHz": 0.183, "highest_NQR_line_MHz": 0.14}, "Mg": {"Vzz_1e21_V_per_m2": 0.54, "asymmetry": 0.86, "isotope": "25Mg", "quadrupole_coupling_size_MHz": 2.59, "highest_NQR_line_MHz": 0.701}, "C1": {"Vzz_1e21_V_per_m2": 3.46, "asymmetry": 0.09}, "C2": {"Vzz_1e21_V_per_m2": 3.63, "asymmetry": 0.64}, "C3": {"Vzz_1e21_V_per_m2": 3.17, "asymmetry": 0.25}, "C4": {"Vzz_1e21_V_per_m2": 3.15, "asymmetry": 0.18}, "C5": {"Vzz_1e21_V_per_m2": 3.61, "asymmetry": 0.61}, "C6": {"Vzz_1e21_V_per_m2": 3.42, "asymmetry": 0.37}, "O1": {"Vzz_1e21_V_per_m2": -14.1, "asymmetry": 0.73, "isotope": "17O", "quadrupole_coupling_size_MHz": 8.72, "highest_NQR_line_MHz": 2.41}, "O2": {"Vzz_1e21_V_per_m2": -12.9, "asymmetry": 0.58, "isotope": "17O", "quadrupole_coupling_size_MHz": 7.97, "highest_NQR_line_MHz": 2.26}, "O3": {"Vzz_1e21_V_per_m2": -13.1, "asymmetry": 0.66, "isotope": "17O", "quadrupole_coupling_size_MHz": 8.09, "highest_NQR_line_MHz": 2.27}, "Cl": {"Vzz_1e21_V_per_m2": -2.4, "asymmetry": 0.59, "Vzz_axis": "at 79° to the line to its nearest atom, an H", "isotope": "35Cl", "quadrupole_coupling_size_MHz": 4.74, "highest_NQR_line_MHz": 2.5}}}, "structure": {"cell": {"a": 7.847, "b": 7.966, "c": 8.748, "alpha": 90.56, "beta": 90.47, "gamma": 111.9}, "sites": [["N", "2i", 0.1028, 0.2206, 0.5593], ["N", "2i", 0.4664, 0.7589, 0.8022], ["H", "2i", 0.0453, 0.8174, 0.6474], ["H", "2i", 0.0648, 0.3571, 0.0861], ["H", "2i", 0.096, 0.8265, 0.2799], ["H", "2i", 0.076, 0.4106, 0.4062], ["H", "2i", 0.1088, 0.7174, 0.0216], ["H", "2i", 0.1271, 0.7202, 0.4936], ["H", "2i", 0.1953, 0.5709, 0.8134], ["H", "2i", 0.2631, 0.1075, 0.4351], ["H", "2i", 0.3125, 0.5666, 0.6415], ["H", "2i", 0.3092, 0.9196, 0.789], ["H", "2i", 0.3489, 0.3466, 0.447], ["H", "2i", 0.362, 0.2187, 0.6108], ["H", "2i", 0.3783, 0.354, 0.0804], ["H", "2i", 0.3691, 0.4771, 0.8115], ["H", "2i", 0.4282, 0.9091, 0.6195], ["H", "2i", 0.4495, 0.961, 0.219], ["Mg", "1a", 0, 0, 0], ["C", "2i", -0.005, 0.2768, 0.4498], ["C", "2i", 0.0365, 0.1623, 0.6963], ["C", "2i", 0.28, 0.2229, 0.5109], ["C", "2i", 0.3276, 0.5831, 0.7659], ["C", "2i", 0.3827, 0.2255, 0.12], ["C", "2i", 0.4374, 0.9165, 0.7447], ["O", "2i", 0.0303, 0.7554, 0.9531], ["O", "2i", 0.1164, 0.102, 0.7919], ["O", "2i", 0.2529, 0.0787, 0.0972], ["Cl", "2i", 0.2567, 0.6061, 0.1741]], "relaxed_in": "r²SCAN+rVV10", "starting_structure": "a measured one from the Crystallography Open Database"}, "ground_state": {"method": "r²SCAN+rVV10", "program": "dft", "energy_above_hull_meV_per_atom": 122, "magnetic_order": "none"}, "notes_on_the_results": {"notes": ["By Löwdin's projections, Cl's p orbital along the axis of Vzz holds 1.94 electrons, and the two across it 1.88 each on average. These counts move charge from anions to cations, so they compare only between sites with like neighbours, and to about 0.03 electron. In our tests an imbalance of under 0.2 electron followed the gradient poorly.", "Where the asymmetry is near 1, Vzz's sign and axis say little."]}, "run_times": {"this_property": ["r²SCAN+rVV10 single point with electric field gradients (57 atoms, 90 k-points): 18 s on 16 vCPUs (AMD EPYC).", "r²SCAN+rVV10 single point (57 atoms, 90 k-points): 22 s on 16 vCPUs (AMD EPYC).", "Together these used 11 vCPU-minutes."]}}